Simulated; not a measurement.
{"formula": "Li3TaO4", "space_group": "Pmn2_1", "property": "electric field gradients and quadrupole couplings", "method": {"name": "r²SCAN", "program": "dft", "known_error": "In our tests on 74 crystals, 83 quadrupole couplings of various elements lay typically 10% from the measured ones, and within 25% four times in five, though small ones can be far off."}, "notes": ["The gradients are for atoms at rest. Vzz is the tensor's principal value of largest size. A coupling is the size of eQVzz/h, for the isotope's tabulated quadrupole moment Q (Stone, IAEA, INDC(NDS)-0833, 2021). A site's number counts its element's sites in the structure's order.", "Spin–orbit coupling is left out, which can move the gradients at and beside Ta. In our tests it moved some heavy elements' by next to nothing, and Bi's in Bi₂Se₃ by over half.", "The remaining notes are on the crystal's structure and ground state.", "In a wide-gap oxide of Ti, V, Nb, Ta, Mo or W, the gap in r²SCAN is typically 0 to 15% below the measured edge of absorption, by our tests."], "caution": "The crystal's structure or ground state is in some doubt; see the notes after the results.", "structure": {"cell": {"a": 6.51, "b": 5.605, "c": 4.895}, "sites": [["Li", "2a", 0, 0.187, 0], ["Li", "4b", 0.2456, 0.3397, 0.4984], ["Ta", "2a", 0, 0.8366, 0.5053], ["O", "2a", 0, 0.1542, 0.3977], ["O", "2a", 0, 0.8344, 0.8848], ["O", "4b", 0.2355, 0.6758, 0.3968]], "relaxed_in": "r²SCAN", "starting_structure": "a calculated one from the Alexandria database"}, "values": {"sites": {"Li1": {"Vzz_1e21_V_per_m2": -0.088, "asymmetry": 0.73, "Vzz_axis": "along a", "isotope": "7Li", "quadrupole_coupling_size_MHz": 0.086, "highest_NQR_line_MHz": 0.046}, "Li2": {"Vzz_1e21_V_per_m2": 0.052, "asymmetry": 0.73, "Vzz_axis": "at 88° to its shortest bond (to O)", "isotope": "7Li", "quadrupole_coupling_size_MHz": 0.05, "highest_NQR_line_MHz": 0.027}, "Ta": {"Vzz_1e21_V_per_m2": 13.3, "asymmetry": 0.28, "isotope": "181Ta", "quadrupole_coupling_size_MHz": 1018, "highest_NQR_line_MHz": 216}, "O1": {"Vzz_1e21_V_per_m2": 0.43, "asymmetry": 0.52, "isotope": "17O", "quadrupole_coupling_size_MHz": 0.267, "highest_NQR_line_MHz": 0.077}, "O2": {"Vzz_1e21_V_per_m2": 0.88, "asymmetry": 0.25, "isotope": "17O", "quadrupole_coupling_size_MHz": 0.547, "highest_NQR_line_MHz": 0.162}, "O3": {"Vzz_1e21_V_per_m2": 0.53, "asymmetry": 0.54, "isotope": "17O", "quadrupole_coupling_size_MHz": 0.329, "highest_NQR_line_MHz": 0.094}}}, "ground_state": {"method": "r²SCAN", "program": "dft", "energy_above_hull_meV_per_atom": 42, "magnetic_order": "none"}, "notes_on_the_results": {"notes": ["The remaining notes are on the crystal's structure and ground state.", "The crystal lies 42 meV per atom above another structure of this formula, a measured one (COD 2202041) in space group C2/c."]}, "run_times": {"this_property": ["r²SCAN single point with electric field gradients (16 atoms, 240 k-points): 19 s on 4 vCPUs (AMD EPYC)."]}}